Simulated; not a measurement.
{"formula": "W18O49", "space_group": "P2/m", "property": "a calculation that gave no result", "of": "relaxed structure and ground state", "method": {"name": "LAK", "program": "VASP 6.6.1", "in_general": "The crystal is relaxed with density functional theory in VASP, a plane-wave PAW code, using LAK, a meta-GGA functional, with spin. DFT starts from a learned potential's guess (PET-MAD or PET-OMat) where that lies near the starting structure, and from the starting structure too where the guess goes far. A few collinear magnetic orders are tried wherever a moment survives, and the relaxation keeps the starting symmetry unless such an order lowers it. All this is at 0 K, for perfectly ordered crystals, without zero-point energy, spin–orbit coupling, a Hubbard U or long-range dispersion forces. VASP gives the energies, forces and stresses, and our own optimiser moves the atoms and the cell, with the stress corrected for the finite cutoff.", "caveats": ["This is the oxide that is also written WO₂.₇₂."]}, "notes": ["Its times may leave out other runs that it had begun."], "structure": {"relaxed_in": null, "starting_structure": "a calculated one from the Materials Project", "before_relaxation": {"space_group": "P2/m", "cell": {"a": 14.199, "b": 3.859, "c": 18.287, "beta": 109.71}, "sites": [["W", "2m", 0.0254, 0, 0.7766], ["W", "2m", 0.083, 0, 0.5834], ["W", "2m", 0.1252, 0, 0.0849], ["W", "2m", 0.1921, 0, 0.4176], ["W", "2m", 0.2537, 0, 0.7605], ["W", "2m", 0.2865, 0, 0.9506], ["W", "2m", 0.3449, 0, 0.2797], ["W", "2m", 0.3725, 0, 0.6277], ["W", "2m", 0.4998, 0, 0.8568], ["O", "1a", 0, 0, 0], ["O", "2m", 0.0289, 0, 0.146], ["O", "2m", 0.0738, 0, 0.4687], ["O", "2m", 0.0862, 0, 0.312], ["O", "2m", 0.105, 0, 0.6998], ["O", "2m", 0.1756, 0, 0.8413], ["O", "2m", 0.2067, 0, 0.0231], ["O", "2m", 0.2267, 0, 0.1898], ["O", "2m", 0.2336, 0, 0.6398], ["O", "2m", 0.2896, 0, 0.3589], ["O", "2m", 0.3081, 0, 0.5215], ["O", "2m", 0.3619, 0, 0.8711], ["O", "2m", 0.3891, 0, 0.7455], ["O", "2m", 0.4115, 0, 0.1961], ["O", "2m", 0.4145, 0, 0.0414], ["O", "2m", 0.4882, 0, 0.3512], ["O", "2n", 0.0338, 0.5, 0.7772], ["O", "2n", 0.0812, 0.5, 0.5835], ["O", "2n", 0.1251, 0.5, 0.0878], ["O", "2n", 0.1899, 0.5, 0.4208], ["O", "2n", 0.2527, 0.5, 0.7606], ["O", "2n", 0.2853, 0.5, 0.9495], ["O", "2n", 0.3498, 0.5, 0.2793], ["O", "2n", 0.3721, 0.5, 0.6322], ["O", "2n", 0.4906, 0.5, 0.8563]]}}, "notes_on_the_results": {"notes": ["The electrons did not reach self-consistency."]}, "run_times": {"this_calculation": ["The learned potential PET-MAD, first guess at the structure, which DFT may not use (67 atoms): 29 s on 4 vCPUs (Intel Xeon).", "VASP, LAK single point, 2 runs (67 atoms, 6 k-points, spin-polarised, light settings): 3.6 to 4.4 h each on 16 vCPUs (AMD EPYC).", "The learned potential PET-OMat, finite-difference Hessian to precondition DFT's relaxation, 2 runs (67 atoms): 42 to 71 s each on 4 vCPUs (AMD EPYC).", "VASP, LAK relaxation, with its SCF unconverged, 4 runs (67 atoms, spin-polarised): from 75 min (12 k-points) to 3.5 h (24 k-points) on 32 vCPUs, summing to 11 h.", "VASP, check of an input that wasn't run, unfinished, 2 runs: 1 to 2 s each on 32 vCPUs (AMD EPYC).", "Together these used 477 vCPU-hours."]}}